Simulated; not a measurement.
{"formula": "CaGaGe", "space_group": "P6_3/mmc", "property": "electric field gradients and quadrupole couplings", "method": {"name": "r²SCAN", "program": "dft", "known_error": "In our tests on 74 crystals, 83 quadrupole couplings of various elements lay typically 10% from the measured ones, and within 25% four times in five, though small ones can be far off."}, "notes": ["The gradients are for atoms at rest. Vzz is the tensor's principal value of largest size. A coupling is the size of eQVzz/h, for the isotope's tabulated quadrupole moment Q (Stone, IAEA, INDC(NDS)-0833, 2021). A site's number counts its element's sites in the structure's order."], "caution": "Some of these results are doubtful; see the notes after them.", "structure": {"cell": {"a": 4.186, "c": 17.503}, "sites": [["Ca", "2a", 0, 0, 0], ["Ca", "2b", 0, 0, 0.25], ["Ga", "4f", "1/3", "2/3", 0.152], ["Ge", "4f", "1/3", "2/3", 0.6113]], "relaxed_in": "r²SCAN", "starting_structure": "a measured one from the Crystallography Open Database"}, "values": {"sites": {"Ca1": {"Vzz_1e21_V_per_m2": 0.79, "asymmetry": 0.0, "isotope": "43Ca", "quadrupole_coupling_size_MHz": 0.775, "highest_NQR_line_MHz": 0.166}, "Ca2": {"Vzz_1e21_V_per_m2": 1.38, "asymmetry": 0.0, "isotope": "43Ca", "quadrupole_coupling_size_MHz": 1.36, "highest_NQR_line_MHz": 0.292}, "Ga": {"Vzz_1e21_V_per_m2": 3.89, "asymmetry": 0.0, "Vzz_axis": "along c", "isotope": "69Ga", "quadrupole_coupling_size_MHz": 16.1, "highest_NQR_line_MHz": 8.05}, "Ge": {"Vzz_1e21_V_per_m2": -3.28, "asymmetry": 0.0, "isotope": "73Ge", "quadrupole_coupling_size_MHz": 15.5, "highest_NQR_line_MHz": 2.59}}}, "ground_state": {"method": "r²SCAN", "program": "dft", "energy_above_hull_meV_per_atom": 0, "magnetic_order": "none"}, "notes_on_the_results": {"notes": ["By Löwdin's projections, Ga's p orbital along the axis of Vzz holds 0.76 electrons, and the two across it 0.73 each on average. These counts move charge from anions to cations, so they compare only between sites with like neighbours, and to about 0.03 electron. In our tests an imbalance of under 0.2 electron followed the gradient poorly.", "At Ca1, Ca2 and Ge, a coarser mesh of k-points may change the gradient by up to a quarter, or by 0.04 × 10²¹ V/m² where it is small.", "The remaining notes are on the crystal's structure and ground state.", "Learned potentials relaxed some other structures of this formula and put them higher, and DFT didn't calculate them, so one may still be lower."]}, "run_times": {"this_property": ["r²SCAN single point with electric field gradients (12 atoms, 900 k-points): 9 s on 16 vCPUs (AMD EPYC).", "r²SCAN single point with electric field gradients (12 atoms, 432 k-points): 14 s on 4 vCPUs (AMD EPYC).", "r²SCAN single point (12 atoms, 432 k-points): 19 s on 4 vCPUs (AMD EPYC).", "Together these used 4.6 vCPU-minutes."]}}